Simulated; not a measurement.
{"formula": "Ra2La2Cu2Ti2O11", "space_group": "P4/mmm", "property": "magnetic ground state among collinear orders", "method": {"name": "r²SCAN+U (U = 3 eV on Cu and 1.4 eV on Ti)", "program": "dft", "known_error": "It can choose the wrong order, or give one to a crystal that really has none, and on three antiferromagnets of divalent Cu in our tests, r²SCAN with a U made the strongest coupling 1.3 to 1.9 times the measured one."}, "notes": ["The moments are spins alone, and a site's is that within a sphere whose radius is about 0.4 of its atom's shortest bond.", "The values with spin–orbit coupling rest on a further run, with no atom moved and the spins started along c. All the others leave it out.", "Nearly all the compounds of Ra from which the hull is built are copies of like elements' compounds, so a missing competing phase is likelier than usual.", "In our tests on ten oxides and oxychlorides of divalent Cu, the gap in r²SCAN with a U missed measured ones by 0.4 eV on average, and was from 1.0 too narrow to 0.4 too wide."], "caution": "Some of these results are doubtful; see the notes after them.", "structure": {"cell": {"a": 3.954, "c": 16.178}, "sites": [["Ra", "2g", 0, 0, 0.2643], ["La", "1a", 0, 0, 0], ["La", "1b", 0, 0, 0.5], ["Cu", "2h", 0.5, 0.5, 0.3913], ["Ti", "2h", 0.5, 0.5, 0.1243], ["O", "1c", 0.5, 0.5, 0], ["O", "2h", 0.5, 0.5, 0.2384], ["O", "4i", 0, 0.5, 0.1123], ["O", "4i", 0, 0.5, 0.4032]], "relaxed_in": "r²SCAN+U (U = 3 eV on Cu and 1.4 eV on Ti)", "starting_structure": "a guess, made by putting other elements into another crystal's structure, with its cell estimated from like compounds, by learned potentials and a fit to DFT's volumes"}, "values": {"magnetic_order": "antiferromagnetic", "kind_of_order_is_decided_in_this_method": true, "net_moment_μB_per_formula_unit": 0.0, "site_moments_μB": {"Cu": [0.58, -0.58]}, "with_spin_orbit": {"sizes_of_spin_moments_μB": {"Cu": 0.58}}, "without_it_on_the_same_k_points": {"sizes_of_spin_moments_μB": {"Cu": 0.58}}, "list_of_orders": [{"order": "the ground state's order (spins opposed in all of the Cu–Cu pairs at 3.50 Å, all at 3.95 Å and all at 12.72 Å)", "energy_meV_per_magnetic_atom": -162}, {"order": "spins opposed in none of the Cu–Cu pairs at 3.50 Å, all at 3.95 Å and all at 12.72 Å", "energy_meV_per_magnetic_atom": -159}, {"order": "spins opposed in none of the Cu–Cu pairs at 3.50 Å, all at 3.95 Å and none at 12.72 Å", "energy_meV_per_magnetic_atom": -159}, {"order": "spins opposed in all of the Cu–Cu pairs at 3.50 Å, half at 3.95 Å and all at 12.72 Å", "energy_meV_per_magnetic_atom": -79}, {"order": "parallel spins (0.2 μB on Cu)", "energy_meV_per_magnetic_atom": 0}]}, "ground_state": {"method": "r²SCAN+U", "program": "dft", "energy_above_hull_meV_per_atom": 0}, "notes_on_the_results": {"notes": ["By their coarse meshes of k-points, the list's energies can be several meV off.", "Spins are opposed in all of the Cu–Cu pairs at 3.52 Å and in all at 3.95 Å. The spins form (112) layers 1.1 to 1.5 Å apart, two up and two down. The pairs that O bridges at over 140° are Cu–O–Cu at 3.95 Å (169°), all opposed.", "This is the lowest state found from nine collinear starts. The list's distances and energies, per Cu, are from rougher runs with fewer k-points, on the structure relaxed from parallel spins. With the two compared states relaxed and with the full k-points, this state lies 162 meV per Cu below parallel spins. The list leaves out further states, from +16.4 up. In the list, the state at 0 is a metal.", "The electrons with a U may settle in several states, and this is the lowest that a search found in this cell."]}}